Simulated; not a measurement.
{"formula": "BaZrO3", "space_group": "Imma", "property": "surface energy and band edges", "of": {"face": "(1 0 1)", "terminations": ["BaO, with ZrO2 at 2.10 Å beneath it as cut", "ZrO2, with BaO at 2.10 Å beneath it as cut"]}, "method": {"name": "r²SCAN on a slab, with HSE06 for the band edges that are marked so", "program": "dft", "known_error": "In our tests on ten faces, ionisation energies were on average 0.4 eV off in HSE06 and 0.8 in r²SCAN, and up to 1.1 and 1.7 too low (MgO), and seven faces' affinities 0.3 and 0.4 eV off on average, and up to 0.9 and 1.2; the surface energy is untested."}, "notes": ["The band edges are the crystal's own, and leave out the face's states in the gap, which either side may hold.", "The cut breaks 22.6 Ba–O (2.92 to 3.03 Å) and 5.7 Zr–O (2.10 Å) bonds per nm², for the two new faces together.", "The slab's two sides differ, so its energy and stress are their means, and any pair of numbers is in the order of the terminations.", "The slab is bare and stoichiometric. A learned potential (PET-OMat) chose its cut and starting positions, from which r²SCAN relaxed it, with its middle held. A reconstruction may have been missed.", "The remaining notes are on the crystal's structure and ground state.", "The gap in r²SCAN is typically 20 to 30% too narrow, by our tests."], "structure": {"cell": {"a": 5.946, "b": 8.408, "c": 5.947}, "sites": [["Ba", "4e", 0, 0.25, 0.5], ["Zr", "4a", 0, 0, 0], ["O", "4e", 0, 0.25, 0.0098], ["O", "8g", 0.25, 0.5049, 0.25]], "relaxed_in": "r²SCAN", "starting_structure": "a calculated one from the Open Quantum Materials Database", "slab": {"atoms": 50, "thickness_A": 21.0, "surface_cell": {"a": 5.95, "b": 5.95, "gamma": 90.0}}}, "values": {"mean_surface_energy_J_per_m2": 1.17, "ionisation_energy_eV": [3.96, 5.69], "electron_affinity_eV": [0.22, 1.95], "ionisation_energy_hse06_eV": [4.62, 6.29], "electron_affinity_hse06_eV": [-0.08, 1.59], "filled_surface_states_above_valence_top_eV": 0.75, "mean_tensile_surface_stress_averaged_over_directions_N_per_m": 1.7, "outer_atoms_move_out_from_slab_middle_A": [{"Ba": -0.14, "O": -0.03}, {"O": -0.09, "Zr": -0.12}]}, "ground_state": {"method": "r²SCAN", "program": "dft", "energy_above_hull_meV_per_atom": 0, "magnetic_order": "none"}, "notes_on_the_results": {"notes": ["The remaining notes are on the crystal's structure and ground state.", "The crystal's relaxation began in space group Pnma with 20 atoms in the primitive cell, and ended within 0.03 Å of the higher symmetry of space group Imma."]}, "run_times": {"this_property": ["The learned potential PET-OMat, first guess at the structure, which DFT may not use (10 atoms): 8 s on 4 vCPUs (AMD EPYC).", "The learned potential PET-OMat, screening and relaxations of candidate slabs, 3 runs (at most 128 atoms): from 40 s (1 face) to 5.1 min (12 faces) on 16 vCPUs, summing to 7.3 min.", "r²SCAN single point, 6 runs (cell with vacuum): from 16 s (40 atoms, 12 k-points) to 28 s (50 atoms, 16 k-points) on 16 vCPUs (AMD EPYC), summing to 2.2 min.", "r²SCAN single point, 8 runs: from 8 s (10 atoms, 96 k-points) to 36 s (30 atoms, 16 k-points, cell with vacuum) on 4 vCPUs (AMD EPYC), summing to 2.8 min.", "r²SCAN relaxation in a fixed cell, 6 runs (cell with vacuum): from 18 s (30 atoms, 9 k-points, 6 steps) to 40 s (50 atoms, 9 k-points, 7 steps) on 16 vCPUs (AMD EPYC), summing to 2.5 min.", "r²SCAN single point with band energies, 3 runs (cell with vacuum): from 42 s (50 atoms, 16 k-points, bands at 28 k-points) to 62 s (60 atoms, 12 k-points, bands at 29 k-points) on 16 vCPUs (AMD EPYC), summing to 2.6 min.", "r²SCAN single point with band energies (10 atoms, 48 k-points, bands at 1 k-point): 6 s on 4 vCPUs (AMD EPYC).", "HSE06 single point, 4 runs: from 11 s (10 atoms, 48 k-points) to 59 s (40 atoms, 6 k-points, cell with vacuum) on 16 vCPUs (AMD EPYC), summing to 2.3 min.", "Together these used 4.7 vCPU-hours.", "These runs were for 3 cuts of its faces together."]}}